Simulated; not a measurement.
{"formula": "SrY4Si3O13", "space_group": "P6_3", "property": "spin–orbit splittings at the band edges", "method": {"name": "r²SCAN with spin–orbit coupling", "program": "dft", "known_error": "In our tests on 11 semiconductors with no atom heavier than tellurium, r²SCAN's split-off energies were typically 5% under the measured ones (in Carrier and Wei, arXiv:cond-mat/0403409), while its gaps are usually too narrow, and its spin splittings have had only one test against measurement (Sakano et al., arXiv:1205.3005)."}, "notes": ["The bands, and so the gap, were made self-consistent with spin–orbit coupling, with no atom moved.", "Coordinates of k are in the reciprocal axes of the conventional cell.", "The remaining notes are on the crystal's structure and ground state.", "The gap in r²SCAN is typically 20 to 30% too narrow, by our tests."], "values": {"r²SCAN_gap_without_the_coupling_eV": 5.45, "r²SCAN_gap_with_the_coupling_eV": 5.45, "valence_top_at": "Γ", "conduction_bottom_at": "near k = (0.25, 0, 0)", "valence_spin_splitting_meV": 0, "valence_spin_splitting_coefficient_α_eV_Å": "under 0.05", "conduction_spin_splitting_meV": 1}, "structure": {"cell": {"a": 9.363, "c": 6.901}, "sites": [["Sr", "2b", "1/3", "2/3", -0.0001], ["Y", "2b", "1/3", "2/3", 0.5007], ["Y", "6c", 0.0052, 0.2368, 0.752], ["Si", "6c", 0.0254, 0.3932, 0.2482], ["O", "2a", 0, 0, 0.2385], ["O", "6c", 0.0796, 0.3227, 0.4335], ["O", "6c", 0.0994, 0.3447, 0.0618], ["O", "6c", 0.1171, 0.5929, 0.2739], ["O", "6c", 0.1726, 0.6944, 0.7284]], "relaxed_in": "r²SCAN", "starting_structure": "a guess, made by putting other elements into another crystal's structure, and relaxing or resizing it with learned potentials"}, "ground_state": {"method": "r²SCAN", "program": "dft", "energy_above_hull_meV_per_atom": 0, "magnetic_order": "none"}, "notes_on_the_results": {"notes": ["Without the coupling, neither edge is a threefold level that lies clear of the other bands, so no split-off energy is given.", "Spins at the valence edge: the band's two branches lie within 1 meV of each other. Near Γ they have no splitting that is linear in k, or one with a coefficient under 0.05 eV Å.", "Spins at the conduction edge: the band's two branches lie 1.3 meV apart. The edge lies 0.194 Å⁻¹ from Γ, where time reversal makes them meet, and 8.5 meV lower than the band there. That is more than the splitting, so the edge has been moved by something else, and no linear coefficient describes it."]}, "run_times": {"this_property": ["r²SCAN+SOC single point with band energies (42 atoms, 36 k-points, with a search for the band edges over many further k-points): 2.3 min on 16 vCPUs (AMD EPYC)."]}}